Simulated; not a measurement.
{"formula": "Sr2Cu2ZnO2S2", "space_group": "I4/mmm", "property": "Raman spectrum", "method": {"name": "harmonic modes at Γ, from force constants, Born charges and Raman tensors by perturbation theory in r²SCAN, with Placzek's formula for a powder's areas at 532 nm and 300 K, off resonance", "program": "The DFT code, with our own scripts for the modes, their symmetries and their areas", "known_error": "In our tests on 40 insulators, half of 110 measured Raman lines were met within 1.4%, and nine in ten within 7%; the line of largest area was the one that is measured strongest in 8 of 10 crystals (whose spectra we took from memory), and no efficiency was set against a measured one."}, "notes": ["Strongest means of largest area. Widths aren't calculated, and a narrow line may stand taller.", "The remaining notes are on the crystal's structure and ground state.", "r²SCAN puts Cu's and Ag's filled d levels too high, so such a compound's gap is typically 0.6 to 1.1 eV too narrow, and can close."], "caution": "Some of these results are doubtful; see the notes after them.", "values": {"lines_allowed_by_symmetry": 6, "strongest_line_cm-1": 94, "strongest_line_percent_of_area": 39, "strongest_line_efficiency_1e-9_per_cm_per_sr": 590, "total_efficiency_1e-9_per_cm_per_sr": 1500, "lines": [{"frequency_cm-1": 60, "symmetry": "Eg", "area_percent_of_strongest": 91, "kinetic_energy_and_motion": "Cu 86%"}, {"frequency_cm-1": 94, "symmetry": "B1g", "area_percent_of_strongest": 100, "kinetic_energy_and_motion": "Cu 100%"}, {"frequency_cm-1": 108, "symmetry": "Eg", "area_percent_of_strongest": "<1", "kinetic_energy_and_motion": "Sr 96%"}, {"frequency_cm-1": 196, "symmetry": "A1g", "area_percent_of_strongest": 11, "kinetic_energy_and_motion": "Sr 92%"}, {"frequency_cm-1": 229, "symmetry": "Eg", "area_percent_of_strongest": "<1", "kinetic_energy_and_motion": "S 86%"}, {"frequency_cm-1": 277, "symmetry": "A1g", "area_percent_of_strongest": 52, "kinetic_energy_and_motion": "S 92%"}], "optical_modes_by_where_symmetry_allows_them": {"Raman": "2A1g + B1g + 3Eg", "infrared": "4A2u + 5Eu", "neither Raman nor infrared": "B2u"}, "mean_electronic_permittivity": 5.92}, "structure": {"cell": {"a": 3.99, "c": 17.769}, "sites": [["Sr", "4e", 0, 0, 0.4081], ["Cu", "4d", 0, 0.5, 0.25], ["Zn", "2a", 0, 0, 0], ["O", "4c", 0, 0.5, 0], ["S", "4e", 0, 0, 0.1737]], "relaxed_in": "r²SCAN", "starting_structure": "a calculated one from the Materials Project"}, "ground_state": {"method": "r²SCAN", "program": "dft", "energy_above_hull_meV_per_atom": 76, "magnetic_order": "none"}, "notes_on_the_results": {"notes": ["The line at 60 cm⁻¹ is 91% as strong as the strongest, so a small error could make them change places.", "In the vibration at 94 cm⁻¹, with the largest move of an atom taken as 0.1 Å, the first-order changes of length include −0.06 to +0.06 Å for Cu–S (2.41 Å long).", "With a least direct gap of only 1.56 eV in r²SCAN, the Raman strengths are rough, and in our test a gap of 1.2 eV gave ZnO the wrong strongest line. They grow fast as a gap narrows, so any error in the gap shows in them, and a laser of 2.33 eV that is near the real gap, or above it, gives other strengths, by resonance.", "A separate calculation of its harmonic spectrum, by frozen waves, found no imaginary mode at its own wavevectors."]}, "run_times": {"this_property": ["r²SCAN DFPT Γ-point phonons, permittivity and Born charges with their ground state (9 atoms, 100 k-points, further k-points of its own for the field's response): 16 s on 16 vCPUs (AMD EPYC).", "r²SCAN DFPT Raman tensors and χ⁽²⁾ with their ground state (9 atoms, 64 k-points, 512-point k-mesh for the density and further k-points of its own for the field's response): 42 s on 16 vCPUs (AMD EPYC).", "Together these used 15 vCPU-minutes."]}}